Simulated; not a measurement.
{"fragment": "CCHC", "formula": "C3H", "covered_by": "CN*, 4 in the cell, or 3.9 a nm²", "face": "Ru(0001)", "about": "Part of a network of reactions for the thermal atomic layer deposition of Ru on itself. The slab was cut from the crystal at rev-vdW-DF2's lattice (a = 2.711, c = 4.276 Å), and is 6.4 Å thick, with its lowest 50% of atoms held. In rev-vdW-DF2's tests of this slab with Cl, CO and an adatom, a finer k-mesh than the energies' moved an energy of adsorption by up to 0.01 eV (0.5%), a wider cell (where the site was the same) by 0.01 eV (0.6%), and more held layers by 0.07 eV (3.3%), where the percentages are of those energies' mean size.", "method": "Plane-wave PAW DFT in our DFT code. rev-vdW-DF2 made the structures and vibrations, from starts that learned potentials proposed, and r²SCAN+rVV10, optB88-vdW and RPBE are single points on those structures. optB88-vdW is close kin to rev-vdW-DF2, so their agreement shows little. RPBE has no dispersion, so it binds large fragments too weakly, to the slab and to each other. A star marks what is adsorbed. Energies are electronic, with no zero-point energy unless they say so. PET-MAD ran with D3 dispersion. The slab is Ru64, with its lowest 32 atoms held, in a cell of 1.02 nm² by 22.5 Å, with a dipole correction. Its k-mesh is 2×2 shifted for structures and 3×3 shifted for energies, which are extrapolated from a Gaussian smearing of 0.2 eV. Each energy had a search for lower electronic states. rev-vdW-DF2's also tested for a magnet, and the other methods have spin only where it found one. In a bond or a structure the slab's atoms are marked (s) and the layer's (l), and z is from the slab's highest atom under the layer alone. Atoms count as bonded within 1.22 times the sum of their covalent radii plus 0.1 Å, and hollows of different stacking aren't told apart. Wavenumbers are with the slab held still, so by the reduced mass the stretch of a bond to one of its atoms is too low, by up to about half where that atom is much the lighter. The layer is held still too, so the stretch of a heavy atom's bond to one of its light atoms can be several times too low. The layer's copies are spectators, and whatever the equation names is added to them. Every structure has that same count, which stay whole on the slab but are arranged anew, and its energy is taken against the layer alone, as its own search arranged it, which needn't be the lowest way. What is added can squeeze the spectators into the rest of a small cell, which can cost more than on a wide face at this coverage. Only a metal atom that is added, bare or in a complex, may bond to spectators, and not if one of its ligands is their like. Any other bond to one counts as another species, and so as another step. Whether such a layer would form, or last at a process's temperature, isn't tested here.", "the_layer_alone_in_rev-vdW-DF2": {"copies_by_their_bonds": {"C to 3 Ru; N to 2 Ru": 4}}, "known_errors": ["Against 9 binding energies of H, O and small molecules on Ru, Rh and Ir, derived from measurements, the mean absolute error was 0.33 eV (29% of the mean size) in rev-vdW-DF2, 0.49 (43%) in r²SCAN+rVV10, 0.33 (29%) in optB88-vdW and 0.29 (25%) in RPBE. In rev-vdW-DF2, all of them were too strong. RPBE's error is mostly that of NH₃ and two alkanes, which it binds too weakly or not at all. In rev-vdW-DF2, 7 differences between them of over 0.2 eV (0.61 on average) were 25% off, and 100% had the right sign. So rev-vdW-DF2 missed our pass mark (0.2 eV and 25%, with differences under 50% off and 85% right in sign). Trends between faces are barely tested. No measured case had a halogen, a precursor or a large ligand, or was on Mo or a compound.", "That check is of clean faces. Among spectators only two values were checked, water's binding among O on Ru and CO's barrier to burning among O on Rh (with 0.44 of a layer, against the measured 0.5), and the mean absolute error was 0.18 eV (20% of the mean size) in rev-vdW-DF2, 0.33 (37%) in r²SCAN+rVV10, 0.18 (21%) in optB88-vdW and 0.27 (30%) in RPBE. These are too few for a pass.", "A lower arrangement may exist. A fragment that is no step's reactant has seldom had such a start.", "Of 161 random states and tops on covered faces, a search twice as long from another seed found one lower by over 0.1 eV for 29 (18%), by 1.12 eV at most, and only a higher one for 25. It found one for 1 of the 2 that had none.", "In 14 random cases with no spin in the narrower cells, VASP's r²SCAN+rVV10 gave the saddles' heights over their two ends within 0.008 eV of this program's on average (1.0% of their mean size), and 0.04 eV at worst."], "search": "The learned potential PET-MAD relaxed 56 starts, and then 32 changes to the lowest. Some were set aside, as it broke up (5 starts). Another learned potential relaxed the lowest again. DFT relaxed 5 of the proposed structures.", "reaction": "3 CH4(g) → CCHC* + 5.5 H2(g)", "its_energy_eV": {"covered": {"rev-vdW-DF2": 3.76, "r²SCAN+rVV10": 4.18, "optB88-vdW": 3.82, "RPBE": 4.81, "range": "1.05 eV, 25% of their mean size (0.42 eV without RPBE)", "signs": "agree"}, "clean": {"rev-vdW-DF2": 3.27, "r²SCAN+rVV10": 3.6, "optB88-vdW": 3.42, "RPBE": 4.3}}, "rise_from_the_clean_face_eV": {"rev-vdW-DF2": 0.49, "r²SCAN+rVV10": 0.59, "optB88-vdW": 0.4, "RPBE": 0.51, "range": "0.19 eV, 38% of their mean size (0.19 eV without RPBE)", "signs": "agree"}, "in_rev-vdW-DF2": {"bonded": "C to 3 Ru (×2); C to 1 Ru", "bonded_on_the_clean_face": "C to 3 Ru (×2); C to 1 Ru", "bonds_to_the_slab_Å": {"C1–Ru(s)": [2.0, 2.06, 2.07], "C2–Ru(s)": [2.15], "C4–Ru(s)": [1.98, 2.08, 2.08]}, "own_bonds_Å": {"C1–C2": 1.46, "C2–H3": 1.1, "C2–C4": 1.45}, "bader_charge_e": -0.85, "bader_charges_e": {"C1": -0.45, "C2": -0.06, "H3": 0.11, "C4": -0.45}, "work_function_eV": {"the_layer_alone": 6.03, "with_it": 5.99}, "wavenumbers_cm-1": "309 318 425 485 494 541 640 818 1040 1111 1166 3041", "to_the_nearest_spectators_Å": ["C1–C(l) 3.09", "C4–N(l) 3.55", "C4–N(l) 4.42"], "structure_Å": "C1 0.00 0.00 1.30; C2 -0.24 1.26 1.99; H3 0.39 1.64 2.81; C4 -1.21 2.08 1.28; Ru(s) -1.22 -0.90 0.00; Ru(s) 0.24 1.49 -0.10; Ru(s) 1.52 -0.88 0.21; Ru(s) -2.57 1.44 -0.01; Ru(s) -1.19 3.78 0.08; C(l) 2.44 -1.86 1.65; N(l) 0.82 4.92 1.93; N(l) -5.27 3.72 1.93"}, "run_times": ["a search for a fragment's layers with the learned potential PET-MAD (92 atoms): 2,597 s on 16 vCPUs (AMD EPYC).", "anneals by molecular dynamics, and relaxations with a learned potential, and not DFT (72 atoms): 76 s on one shared H100.", "relaxations with a learned potential, and not DFT, 2 runs (72 to 76 atoms): 1 to 2 s each on one shared H100.", "rev-vdW-DF2 relaxation of a slab in our DFT code, 10 runs (72 to 76 atoms): 41 to 99 s each on 16 vCPUs (AMD EPYC, Intel Xeon).", "rev-vdW-DF2 single point on a slab in our DFT code, with a search for lower electronic states, 3 runs (72 to 76 atoms): 35 to 341 s each on 16 vCPUs (AMD EPYC, Intel Xeon).", "a search for a fragment's poses with the learned potential PET-MAD (68 atoms): 120 s on 16 vCPUs (AMD EPYC).", "a search for a fragment's poses among spectators with the learned potential PET-MAD (76 atoms): 333 s on 16 vCPUs (AMD EPYC).", "r²SCAN+rVV10 single point on a slab in our DFT code, with a search for lower electronic states, 2 runs (72 to 76 atoms): 113 to 129 s each on 16 vCPUs (AMD EPYC).", "optB88-vdW single point on a slab in our DFT code, with a search for lower electronic states, 2 runs (72 to 76 atoms): 57 to 60 s each on 16 vCPUs (AMD EPYC).", "RPBE single point on a slab in our DFT code, with a search for lower electronic states, 2 runs (72 to 76 atoms): 32 to 37 s each on 16 vCPUs (AMD EPYC).", "rev-vdW-DF2 force constants of an adsorbate by finite differences in our DFT code (76 atoms): 332 s on 16 vCPUs (AMD EPYC)."]}